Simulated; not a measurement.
{"formula": "HfMnAs", "space_group": "Pnma", "property": "plasma frequency and Fermi velocity", "method": {"name": "r²SCAN", "program": "The DFT code and BoltzTraP2 26.3.1", "known_error": "In our tests on 28 metals, its plasma frequencies missed the measured ones by 13% in the median and were mostly too high, most of all in the magnets Fe and FeSn, at 1.7 and 2.6 times the measured."}, "notes": ["BoltzTraP2 interpolated the bands from 780 irreducible k-points. The sums over the Fermi surface are at 300 K, without spin–orbit coupling. The plasma frequency is Drude's, unscreened. All electrons are taken to have one mean free path λ, which isn't calculated. Correlations that make electrons heavier are left out.", "These are the figures of the magnetic order that is given, and can change much with that order.", "The remaining notes are on the crystal's structure and ground state.", "r²SCAN can give a metal moments that are too large, or that the real one lacks, and can choose the wrong order."], "structure": {"cell": {"a": 6.587, "b": 3.699, "c": 7.849}, "sites": [["Hf", "4c", 0.039, 0.25, 0.1697], ["Mn", "4c", 0.1365, 0.25, 0.5603], ["As", "4c", 0.2613, 0.25, 0.8668]], "relaxed_in": "r²SCAN", "starting_structure": "a calculated one, made by putting other elements into a structure from the Materials Project or the Crystallography Open Database and relaxing it with the learned potential PET-OMat"}, "values": {"plasma_frequency_eV": 2.49, "rms_fermi_velocity_1e5_m_per_s": 2.55, "resistivity_times_mean_free_path_1e-16_ohm_m2": 21.4, "lowest_plasma_frequency_eV": 2.42, "highest_plasma_frequency_eV": 2.61, "resistivity_times_mean_free_path_along_best_axis_1e-16_ohm_m2": 20.5, "resistivity_times_mean_free_path_along_worst_axis_1e-16_ohm_m2": 22.0}, "ground_state": {"method": "r²SCAN", "program": "dft", "energy_above_hull_meV_per_atom": 5, "magnetic_order": "antiferromagnetic"}, "notes_on_the_results": {"notes": ["The plasma frequency is 2.61 eV along a, 2.45 along c and 2.42 along b, with a root mean square of 2.49. On their own k-mesh, these sums have 0.58 states per eV and atom at the Fermi level.", "The resistivity times λ is 20.5 × 10⁻¹⁶ Ω m² along a, 21.8 along b and 22.0 along c, with a harmonic mean of 21.4.", "The remaining notes are on the crystal's structure and ground state.", "Against the structure on which the magnetic orders were first compared, the lowest one's relaxation shifts atoms by up to 0.05 Å."]}, "run_times": {"this_property": ["r²SCAN single point with band energies, 6 runs (12 atoms, 480 k-points, spin-polarised): from 41 s (bands at 320 k-points) to 2.1 min (bands at 105 k-points) on 16 vCPUs, summing to 8.6 min.", "BoltzTraP2, band interpolation and Boltzmann transport, 3 runs (12 atoms): from 2 s (10 bands, 105 irreducible k-points) to 5 s (12 bands, 780 irreducible k-points) on 4 vCPUs (AMD EPYC), summing to 11 s.", "Together these used 2.3 vCPU-hours."]}}